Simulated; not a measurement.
{"formula": "Li2CaGeO4", "space_group": "I-42m", "property": "surface energy and band edges", "of": {"face": "(1 0 1)", "termination": "half a plane of Ca, with O at 0.60 Å beneath it as cut"}, "method": {"name": "r²SCAN on a slab, with HSE06 for the band edges that are marked so", "program": "dft", "known_error": "In our tests on ten faces, ionisation energies were on average 0.4 eV off in HSE06 and 0.8 in r²SCAN, and up to 1.1 and 1.7 too low (MgO), and seven faces' affinities 0.3 and 0.4 eV off on average, and up to 0.9 and 1.2; the surface energy is untested."}, "notes": ["The band edges are the crystal's own, and leave out the face's states in the gap.", "The cut leaves half of one plane on each side, and a face that ends in a whole plane can have very different values.", "The cut breaks 18.7 Ca–O (2.37 to 2.73 Å) and 9.4 Li–O (1.96 Å) bonds per nm², for the two new faces together.", "The slab is bare and stoichiometric. A learned potential (PET-OMat) chose its cut and starting positions, from which r²SCAN relaxed it, with its middle held. A reconstruction may have been missed.", "The remaining notes are on the crystal's structure and ground state.", "The gap in r²SCAN is typically 20 to 30% too narrow, by our tests."], "caution": "Some of these results are doubtful; see the notes after them.", "values": {"surface_energy_J_per_m2": 1.12, "ionisation_energy_eV": 5.18, "electron_affinity_eV": 0.09, "ionisation_energy_hse06_eV": 5.96, "electron_affinity_hse06_eV": -0.21, "gap_at_face_eV": 4.24, "empty_surface_states_below_conduction_bottom_eV": 0.84, "tensile_surface_stress_averaged_over_directions_N_per_m": -0.5, "outer_atoms_move_out_from_slab_middle_A": {"Ca": -0.32}}, "structure": {"cell": {"a": 5.124, "c": 6.583}, "sites": [["Li", "4d", 0, 0.5, 0.25], ["Ca", "2a", 0, 0, 0], ["Ge", "2b", 0, 0, 0.5], ["O", "8i", 0.2019, 0.2019, 0.3508]], "relaxed_in": "r²SCAN", "starting_structure": "a measured one from the Crystallography Open Database", "slab": {"atoms": 80, "thickness_A": 20.2, "surface_cell": {"a": 5.12, "b": 8.34, "gamma": 90.0}}}, "ground_state": {"method": "r²SCAN", "program": "dft", "energy_above_hull_meV_per_atom": 0, "magnetic_order": "none"}, "notes_on_the_results": {"notes": ["The lowest of the face's empty states lies only 0.93 eV under the vacuum level, and so may reach well outside the face."]}, "run_times": {"this_property": ["The learned potential PET-OMat, first guess at the structure, which DFT may not use (8 atoms): 9 s on 4 vCPUs (Intel Xeon).", "The learned potential PET-OMat, screening and relaxations of candidate slabs, 3 runs (at most 128 atoms): from 63 s (1 face) to 12 min (13 faces) on 16 vCPUs, summing to 14 min.", "r²SCAN relaxation in a fixed cell, 2 runs (16 k-points, cell with vacuum): 28 s (32 atoms, 5 steps) and 92 s (48 atoms, 4 steps) on 4 vCPUs.", "r²SCAN relaxation in a fixed cell (48 atoms, 8 k-points, cell with vacuum, 7 steps): 53 s on 16 vCPUs (AMD EPYC).", "r²SCAN single point, 6 runs: from 4 s (8 atoms, 128 k-points) to 69 s (48 atoms, 12 k-points, cell with vacuum) on 4 vCPUs, summing to 2.6 min.", "r²SCAN single point with band energies, 3 runs (cell with vacuum): from 34 s (48 atoms, 16 k-points, bands at 28 k-points) to 94 s (80 atoms, 12 k-points, bands at 22 k-points) on 16 vCPUs (AMD EPYC), summing to 2.7 min.", "r²SCAN single point with band energies (8 atoms, 75 k-points, bands at 1 k-point): 4 s on 4 vCPUs (Intel Xeon).", "HSE06 single point with band energies (8 atoms, 75 k-points, bands at 3 k-points): 9 s on 16 vCPUs (AMD EPYC).", "r²SCAN single point, 4 runs (cell with vacuum): from 18 s (32 atoms, 9 k-points) to 43 s (40 atoms, 16 k-points) on 4 vCPUs, summing to 2.0 min.", "r²SCAN single point, 2 runs (cell with vacuum): 19 s (56 atoms, 16 k-points) and 29 s (80 atoms, 12 k-points) on 16 vCPUs (AMD EPYC).", "HSE06 single point, 3 runs (cell with vacuum): from 23 s (32 atoms, 9 k-points) to 60 s (48 atoms, 6 k-points) on 16 vCPUs (AMD EPYC), summing to 2.0 min.", "r²SCAN relaxation in a fixed cell, 3 runs (cell with vacuum): from 19 s (40 atoms, 12 k-points, 5 steps) to 39 s (80 atoms, 8 k-points, 7 steps) on 16 vCPUs (AMD EPYC), summing to 78 s.", "r²SCAN single point with band energies (8 atoms, 5×5×5 k-mesh, bands at 1 k-point): 4 s on 4 vCPUs (Intel Xeon 6975P-C).", "Together these used 6.2 vCPU-hours.", "These runs were for 3 cuts of its faces together."]}}